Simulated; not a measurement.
{"formula": "Mn2Pd3O8", "space_group": "C2/m", "property": "magnetic ordering temperature, exchange couplings and magnons", "method": {"name": "r²SCAN linear response, with a classical Monte Carlo", "program": "The DFT code and UppASD 6.0.2"}, "notes": ["The spins are turned slightly, with all the electrons free to relax, and the energy is mapped on E = −Σ J e·e over pairs of unit vectors, so a positive J favours parallel spins.", "The magnons are from linear spin-wave theory without anisotropy.", "The response leaves out the U with which the crystal was relaxed.", "The Curie–Weiss temperature is much rougher than an ordering temperature, and can have the wrong sign where couplings compete.", "A coupling's neighbours are the number of such pairs that an atom of its first site has, on average.", "With the same couplings, quantum spins S would have mean-field and Curie–Weiss temperatures (S + 1)/S times as large as these classical ones.", "The remaining notes are on the crystal's structure and ground state.", "In our tests on oxides of divalent Mn or Ni, the gap in r²SCAN with a U was mostly too narrow, by up to 1.8 eV.", "r²SCAN+U can choose the wrong magnetic order, or give one to a crystal that really has none."], "structure": {"cell": {"a": 10.185, "b": 5.988, "c": 5.169, "beta": 104.13}, "sites": [["Mn", "4i", 0.2918, 0, 0.8887], ["Pd", "2a", 0, 0, 0], ["Pd", "4h", 0, 0.2523, 0.5], ["O", "4i", 0.1034, 0, 0.3825], ["O", "4i", 0.3948, 0, 0.6021], ["O", "8j", 0.1186, 0.2267, 0.8742]], "relaxed_in": "r²SCAN+U (U = 1.7 eV on Mn)", "starting_structure": "a calculated one from the Alexandria database"}, "values": {"neel_temperature_K": 86, "mean_field_temperature_K": 135, "curie_weiss_temperature_K": -172, "model_keeps_the_order": true, "magnon_bandwidth_meV": 14, "fastest_magnon_speed_km_per_s": 7.1, "slowest_magnon_speed_km_per_s": 3.9, "mean_spins_with_what_they_induce_μB": {"Mn": 4.92}, "chief_couplings": [{"pair": "Mn–Mn", "distance_Å": 3.39, "neighbours": 2, "spins": "opposed", "J_meV": -10.1}, {"pair": "Mn–Mn", "distance_Å": 4.11, "neighbours": 1, "spins": "opposed", "J_meV": -8.0}, {"pair": "Mn–Mn", "distance_Å": 4.92, "neighbours": 2, "spins": "opposed", "J_meV": -0.8}, {"pair": "Mn–Mn", "distance_Å": 6.52, "neighbours": 1, "spins": "opposed", "J_meV": -0.7}, {"pair": "Mn–Mn", "distance_Å": 6.7, "neighbours": 1, "spins": "opposed", "J_meV": -5.1}, {"pair": "Mn–Mn", "distance_Å": 6.98, "neighbours": 4, "spins": "parallel", "J_meV": -0.7}, {"pair": "Mn–Mn", "distance_Å": 7.27, "neighbours": 2, "spins": "opposed", "J_meV": -2.0}]}, "ground_state": {"method": "r²SCAN+U", "program": "dft", "energy_above_hull_meV_per_atom": 116, "magnetic_order": "antiferromagnetic"}, "notes_on_the_results": {"notes": ["In this calculation it is an insulator.", "All of one atom's couplings add up to: Mn +34.9 meV. In such a sum each counts as positive where it favours this order. The model fades them out between 7 and 14 Å, and each sum is of the faded ones, though the chief couplings are given whole. In the model, parallel spins lie 40 meV per spin above this order, with the structure held.", "In the model this order is stable against every small turn, so no spiral, canting or other order lies lower.", "The response is on a k-mesh of 216 points, with a smearing of 0.05 eV.", "For Cr, Mn, Fe and Ni, r²SCAN's couplings are usually too strong (judging by Alaei et al., arXiv:2504.15764). Classical spins order too low, which partly hides that in the temperature."]}, "run_times": {"this_property": ["r²SCAN single point (13 atoms, 120 k-points, spin-polarised, light settings): 24 s on 4 vCPUs (AMD EPYC).", "r²SCAN single point with exchange couplings (13 atoms, 216 k-points, spin-polarised): 5.2 min on 16 vCPUs (Intel Xeon).", "UppASD, classical Heisenberg Monte Carlo temperature scan with the model's ground state and spin waves (2 spins and 153 couplings per cell, supercells of some thousands of spins): 97 s on 2 vCPUs (AMD EPYC).", "Together these used 88 vCPU-minutes."]}}